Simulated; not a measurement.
{"formula": "Ti2Nb2Ni2C", "space_group": "I-4m2", "property": "Bader charges", "method": {"name": "r²SCAN, with Bader's analysis of the density", "program": "our DFT code", "known_error": "In our tests on over 100 crystals, our DFT code's and VASP's mean charges of an element differed by 0.01 e in the median, and by about 0.3 e at most, in perchlorates, where our DFT code's match a calculation with all the electrons."}, "notes": ["Sites are numbered by element in the order of the structure's list, and are given only where an element's atoms differ by 0.05 e or more.", "A Bader charge is not an oxidation state: in a salt it's usually smaller, and in an alloy it also counts how the atoms share the space.", "Our own script averages the atoms' charges, and gives any maximum of the density on a bond between two like atoms of a non-metal or metalloid to those atoms.", "Electrons between the atoms, as in an electride, count as an atom's unless the density has a maximum there."], "caution": "The crystal's structure or ground state is in some doubt; see the notes after the results.", "values": {"mean_charges_e": {"Ti": 1.32, "Nb": 0.95, "Ni": -1.27, "C": -2.01}, "charges_of_unlike_sites_e": {"Ti1": 1.44, "Ti2": 1.19, "Nb1": 0.87, "Nb2": 1.08, "Nb3": 0.93, "Ni1": -1.21, "Ni2": -1.32}, "mean_basin_volumes_Å3": {"Ti": 10.2, "Nb": 15.0, "Ni": 16.6, "C": 11.7}}, "structure": {"cell": {"a": 8.16, "c": 11.458}, "sites": [["Ti", "8g", 0.1878, 0.1878, 0], ["Ti", "8i", 0.2433, 0, 0.3677], ["Nb", "4e", 0, 0, 0.1782], ["Nb", "4f", 0, 0.5, 0.0617], ["Nb", "8h", 0.1809, 0.6809, 0.25], ["Ni", "8i", 0.1597, 0, 0.575], ["Ni", "8i", 0.3395, 0, 0.1623], ["C", "8i", 0.2506, 0, 0.8796]], "relaxed_in": "r²SCAN", "starting_structure": "a calculated one from the Materials Project"}, "ground_state": {"method": "r²SCAN", "program": "our DFT code", "energy_above_hull_meV_per_atom": 8, "magnetic_order": "antiferromagnetic", "kind_of_order_is_decided_in_this_method": false}, "notes_on_the_results": {"notes": ["The remaining notes are on the crystal's structure and ground state.", "The magnetic order is undecided, since the lowest states are too close to rank with confidence. DFT often gives a metal weak moments that the real one lacks, so this one's may not be real."]}, "run_times": {"this_property": ["Our DFT code, r²SCAN single point with Bader charges (56 atoms, 108 k-points, spin-polarised): 8.6 min on 16 vCPUs (AMD EPYC)."]}}